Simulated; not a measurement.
{"material": "amorphous Fe₃₀Ni₃₀Co₂₈Zr₁₂", "nominal_atomic_percent": {"Co": 28.0, "Fe": 30.0, "Ni": 30.0, "Zr": 12.0}, "how_its_cells_were_made": "The learned potential PET-OMat-S 1.0 cooled 4 melts of about 100 atoms (starting temperature 1600 to 1800 K) at 12 to 42 K/ps, with its pressure corrected to DFT's, to 45% of their starting temperature, and then to 300 K in a few ps. VASP, in r²SCAN at one k-point, with collinear spin from a ferromagnetic start, then relaxed each glass's atoms and volume at 0 K. So fast a quench leaves more disorder than a real glass has, and the composition may really crystallise or unmix.", "cell": "Number 2 of 4. One cell's values scatter about the glass's.", "atoms_in_the_cell": {"Co": 28, "Fe": 30, "Ni": 30, "Zr": 12}, "structure": {"method": "A learned potential's quench, relaxed in r²SCAN by VASP.", "cubic_cell_side_angstrom": 10.77, "positions_angstrom": {"Co": [[3.68, 9.56, 1.94], [1.55, 6.39, 7.53], [8.32, 3.04, 4.78], [7.67, 9.73, 4.52], [4.51, 3.25, 9.54], [9.58, 8.42, 9.74], [5.34, 2.42, 2.97], [6.04, 8.7, 2.66], [1.68, 1.1, 6.55], [9.81, 8.98, 4.22], [1.35, 8.14, 3.85], [3.57, 0.9, 2.75], [7.96, 10.15, 2.21], [8.04, 7.7, 3.31], [4.71, 4.53, 1.96], [3.09, 2.18, 8.02], [1.17, 9.76, 0.19], [9.66, 2.29, 9.31], [0.41, 10.19, 5.62], [0.7, 3.13, 7.92], [5.18, 10.26, 4.05], [3.31, 8.48, 10.36], [7.66, 8.69, 8.55], [9.28, 9.47, 7.08], [2.4, 8.26, 6.06], [0.84, 5.08, 9.35], [7.17, 4.35, 2.5], [0.15, 2.3, 2.75]], "Fe": [[5.45, 9.6, 8.71], [6.06, 3.85, 4.62], [3.57, 7.59, 8.13], [2.09, 7.84, 1.59], [7.71, 10.0, 10.58], [6.18, 7.89, 4.97], [9.89, 10.71, 9.8], [10.57, 2.79, 0.54], [9.42, 4.57, 8.76], [1.79, 6.16, 5.02], [8.43, 7.62, 5.89], [6.29, 2.93, 0.84], [5.29, 1.2, 8.06], [2.09, 3.18, 10.13], [6.84, 2.16, 6.46], [6.89, 1.17, 4.21], [7.55, 6.24, 9.04], [2.48, 3.37, 2.15], [3.03, 5.88, 2.92], [2.21, 3.61, 6.11], [5.85, 0.45, 1.8], [6.65, 10.11, 6.53], [10.67, 2.21, 5.26], [10.26, 6.63, 3.87], [7.81, 0.6, 8.39], [9.64, 4.1, 3.26], [8.33, 2.16, 2.32], [10.35, 0.87, 7.48], [4.52, 9.12, 6.21], [3.82, 8.06, 3.84]], "Ni": [[2.96, 4.6, 8.13], [4.92, 3.57, 6.99], [6.03, 7.52, 7.33], [9.46, 0.61, 3.77], [1.06, 7.3, 10.17], [2.75, 10.29, 4.85], [8.06, 5.62, 4.34], [8.54, 4.12, 0.41], [5.99, 0.92, 10.22], [5.99, 5.16, 0.03], [4.02, 2.32, 0.85], [1.65, 1.33, 0.94], [9.76, 6.86, 8.0], [9.66, 6.21, 10.46], [5.77, 6.21, 3.34], [9.01, 2.87, 7.09], [1.19, 1.05, 9.23], [3.21, 10.41, 7.63], [4.58, 7.23, 1.43], [3.69, 3.9, 4.26], [10.02, 0.46, 1.33], [5.45, 7.4, 9.72], [8.16, 1.54, 0.14], [5.24, 5.44, 8.45], [2.08, 1.99, 4.23], [0.07, 7.74, 6.02], [5.47, 9.34, 0.37], [8.66, 0.73, 5.93], [1.14, 4.22, 3.96], [8.96, 5.93, 1.98]], "Zr": [[3.47, 0.3, 10.2], [0.65, 5.32, 1.4], [4.31, 1.46, 5.54], [7.27, 7.29, 0.71], [4.24, 5.98, 5.87], [7.03, 3.3, 9.05], [10.33, 4.97, 6.12], [1.12, 10.54, 2.93], [3.38, 5.74, 10.47], [10.06, 8.44, 1.48], [7.25, 5.16, 6.68], [1.02, 9.14, 8.25]]}}, "density": {"method": "The volume that VASP's r²SCAN gave after the learned potential's quench.", "known_error": "Against 31 measured amorphous metals it was 3% high on average, and its root-mean-square error in a change was 9%.", "g_per_cm3": 8.22}}